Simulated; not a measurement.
{"material": "I-43d Cu₁₅Si₄(100) on P-3m1 Ni₂In₃(01-11)", "family": "joints between two conductors", "design": {"substrate": "Ni2In3", "film": "Cu15Si4", "fit": 1}, "method": "One abrupt interface between two stoichiometric slabs in vacuum, at 0 K, with the film strained to the substrate. Indices are on the axes of each space group's standard setting. Each crystal was relaxed beforehand in r²SCAN+rVV10 in VASP. The learned potential PET-MAD ranked its faces and endings, and with D3 chose the arrangement, and but for magnetic metals and some other magnets set the film's thinning and inner displacements and each slab's far face, which DFT holds as they are. r²SCAN+rVV10 in our DFT code (PAW, 480 eV, dipole correction) relaxed up to 6 Å on each side of the interface, and the same atoms of each slab alone, for up to three pairs of endings. The values are those of the pair with the highest work of separation less the cost of its two cuts, which is the potential's less what the bare slabs gain in DFT.", "check_against_measurements": {"summary": "The works were compared with published values for 30 pairs. The 6 pairs of solid elements, whose values rest on estimated surface energies, were 0.27 J/m² off (root mean square), but the 24 of a metal on a carbide, nitride or boride, mostly measured as liquid drops and then raised by 28% (the median by which the solid metals' calculated surface energies exceed their liquids' measured surface tensions), were 1.3 J/m² too high on average, and their differences hardly beat predicting none (1.15 against 1.26 J/m²). The work functions of 41 faces, nearly all of elements, were 0.31 eV off, and 0.11 eV too low on average. Works between other compounds, and the distance, are unchecked. About a fifth of the library was added after this comparison: most of its magnets, ordered alloys and semimetals, every crystal of over 24 atoms, and those with Pr, Nd or a noble gas.", "properties": {"work of separation": {"bar": "missed, with an error in a change of 1.18 J/m², against a bar of 0.45 and 1.44 for predicting no change", "least_change_taken_as_resolved": "1.45 J/m²"}, "contact potential": {"bar": "missed, with an error in a change of 0.41 eV, against a bar of 0.30 and 0.82 for predicting no change", "least_change_taken_as_resolved": "0.45 eV"}}}, "warnings": ["Only those faces of Cu₁₅Si₄ that have small cells were tried, so it may have one of lower energy.", "Nothing tests how far the two crystals would react in time, or whether this interface could be grown. Other faces, endings or oxygen contents can give very different values."], "caution": "Some of these results are doubtful; see the notes after them.", "substrate": {"formula": "Ni2In3", "space_group": "P-3m1", "lattice_lengths_A": [4.377, 4.377, 5.264], "face": "(01-11)", "cells_in_the_ending": 1, "outer_planes_before_relaxing": "In, Ni at 0.4 Å, In at 1.0 Å, Ni at 1.6 Å", "on_the_relaxed_bare_face": "each element's outermost atom lies at a depth of 0.0 Å for In and 0.4 Å for Ni", "bare_work_function_eV": 4.29}, "film": {"formula": "Cu15Si4", "space_group": "I-43d", "lattice_lengths_A": [9.591, 9.591, 9.591], "face": "(100)", "cells_in_the_ending": 1, "outer_planes_before_relaxing": "Cu₂, Cu₂Si₂ at 0.4 Å, Cu₄ at 1.0 Å, Cu₃ at 1.3 Å", "on_the_relaxed_bare_face": "each element's outermost atom lies at a depth of 0.0 Å for Cu and 0.2 Å for Si", "note": "The lattice lengths are the unstrained crystal's, and the bare levels the strained film's.", "bare_work_function_eV": 4.75}, "fit": "1 cell of Cu₁₅Si₄(100) on 3 of Ni₂In₃(01-11), with [001] along [10-1-1], in 85.2 Å² and 155 atoms; the film is strained by −3.2% and −4.4% in the plane and +4.4% along its normal", "values": {"work_of_separation_J_per_m2": 2.36, "shortest_distance_across_A": 2.24, "contact_potential_eV": 0.46}, "standard_errors": {"work_of_separation_J_per_m2": 0.01, "contact_potential_eV": 0.03}, "definitions": {"work_of_separation_J_per_m2": "The energy to part the interface into two relaxed slabs, with the film still strained.", "shortest_distance_across_A": "The shortest distance between an atom of the substrate and one of the film.", "contact_potential_eV": "The film's work function less the substrate's, on the bare faces that join.", "standard_errors": "Rough allowances for tied endings, a field in a slab, charge in r²SCAN's bands or a semimetal's gap on the k-mesh. They aren't statistical, and leave out the method's own error."}, "search": ["the learned potential PET-MAD, with D3's dispersion, relaxed 32 placings of 3 pairs of endings, and has a work of separation of 2.65 J/m² for this one", "Ni₂In₃ ends, before relaxing and in one cell of its face, in In, Ni at 0.4 Å, In at 1.0 Å, Ni at 1.6 Å", "Cu₁₅Si₄ ends, before relaxing and in one cell of its face, in Cu₂, Cu₂Si₂ at 0.4 Å, Cu₄ at 1.0 Å, Cu₃ at 1.3 Å"], "other_endings": ["in the same DFT with Cu₁₅Si₄ ending in Cu, Cu₂Si₂ at 0.4 Å, Cu₄ at 1.0 Å, Cu₃ at 1.3 Å (the cut goes through a plane of Cu₂, and leaves it partly filled, with Cu), which ranks 0.01 J/m² behind: contact potential +0.52 eV and work of separation 2.33 J/m², with a bare work function of 4.81 eV for Cu₁₅Si₄ and Si–Ni nearest across (its joined cell's furthest atom, of Cu, moved 1.34 Å; less sure, for a rearranged joined cell)", "in the same DFT with Cu₁₅Si₄ ending in Cu₂Si₂, Cu₄ at 0.6 Å, Cu₃ at 0.9 Å, Cu₂ at 1.2 Å, which ranks 0.17 J/m² behind: contact potential +0.55 eV and work of separation 2.19 J/m², with a bare work function of 4.84 eV for Cu₁₅Si₄ and Si–Ni nearest across (its joined cell's furthest atom, of Cu, moved 1.72 Å; less sure, for a rearranged joined cell and the start of a reaction or of mixing)", "another pair of endings ties with the first, in this ranking or in the potential's alone, so its values could have come first"], "bonding": "shortest distance across 2.24 Å (Si–Ni, the film's atom first); contacts within 1.17 times their covalent radii and 0.7 Å of both atoms' shortest: Si–Ni 1.2 per nm² at 2.24 Å, Cu–Ni 12.9 per nm² at 2.39–2.78 Å, Cu–In 29.3 per nm² at 2.52–3.05 Å, Si–In 2.3 per nm² at 2.89–2.92 Å", "structure": {"cell_A": [[6.566, 6.487, 0.0], [-6.566, 6.487, 0.0], [0.0, 0.0, 38.4]], "symbols": "In Ni In Ni In In Ni In Ni In In Ni In Ni In In Ni In Ni In In Ni In Ni In In Ni In Ni In In Ni In Ni In In Ni In Ni In In Ni In Ni In In Ni In Ni In In Ni In Ni In In Ni In Ni In Cu Cu Si Si Cu Cu Cu Cu Cu Cu Cu Cu Cu Si Si Cu Cu Cu Cu Cu Cu Si Si Cu Cu Cu Cu Cu Cu Cu Cu Cu Si Si Cu Cu Cu Cu Cu Cu Si Si Cu Cu Cu Cu Cu Cu Cu Cu Cu Si Si Cu Cu Cu Cu Cu Cu Si Si Cu Cu Cu Cu Cu Cu Cu Cu Cu Si Si Cu Cu Cu Cu Cu Cu Si Si Cu Cu Cu Cu Cu Cu Cu Cu Cu Si Si Cu Cu Cu Cu", "substrate_atoms": 60, "positions_from_the_learned_potential_A": [[2.19, 9.45, 7.21], [0.0, 7.95, 7.69], [2.19, 6.51, 7.85], [-4.37, 5.31, 8.65], [0.0, 10.18, 9.04], [-0.0, 7.39, 10.21], [0.0, 12.28, 10.57], [-4.38, 4.42, 11.13], [0.0, 9.56, 11.75], [2.19, 7.93, 12.09], [0.01, 11.68, 13.26], [2.19, 10.04, 13.6], [-0.02, 8.67, 14.19], [2.19, 7.32, 14.8], [-4.36, 5.69, 15.19], [2.08, 9.45, 16.24], [0.02, 7.78, 16.64], [-2.19, 6.72, 17.51], [-4.35, 5.05, 17.79], [-0.22, 9.9, 18.21], [-2.19, 9.45, 7.21], [-4.37, 7.95, 7.69], [-2.19, 6.51, 7.85], [4.38, 5.31, 8.65], [2.19, 3.69, 9.04], [-4.38, 7.39, 10.21], [2.19, 5.79, 10.57], [4.38, 4.42, 11.13], [2.19, 3.08, 11.75], [-2.19, 7.93, 12.09], [2.19, 5.19, 13.25], [-2.19, 10.05, 13.6], [-4.37, 8.63, 14.16], [-2.19, 7.32, 14.82], [4.37, 5.7, 15.17], [-2.26, 9.5, 16.22], [-4.37, 7.81, 16.66], [0.0, 0.06, 17.42], [4.39, 5.14, 17.92], [2.28, 3.62, 18.26], [0.0, 2.96, 7.21], [4.38, 7.95, 7.69], [0.0, 0.02, 7.85], [0.0, 5.31, 8.65], [-2.19, 3.69, 9.04], [4.38, 7.39, 10.21], [-2.19, 5.79, 10.57], [0.0, 4.42, 11.13], [-2.19, 3.08, 11.75], [0.0, 1.44, 12.09], [-2.2, 5.2, 13.24], [0.01, 3.56, 13.59], [-2.18, 2.22, 14.23], [0.0, 0.84, 14.82], [-0.01, 5.72, 15.12], [0.18, 3.0, 16.24], [4.34, 7.75, 16.63], [2.21, 6.58, 17.53], [-0.01, 5.26, 17.7], [-2.08, 3.48, 17.85], [2.61, 9.62, 31.16], [-1.26, 3.07, 31.15], [2.34, 7.3, 31.19], [-0.99, 5.39, 31.18], [0.05, 7.46, 30.82], [1.3, 5.22, 30.82], [1.49, 2.77, 30.51], [-0.13, 9.92, 30.52], [-2.6, 9.59, 30.43], [-2.38, 7.11, 30.28], [3.73, 5.58, 30.27], [-0.44, 12.19, 29.96], [-4.77, 6.98, 29.96], [-0.36, 1.52, 29.59], [1.7, 11.17, 29.59], [-2.53, 4.51, 29.64], [3.87, 8.19, 29.64], [-0.15, 3.96, 29.13], [1.49, 8.73, 29.13], [-0.66, 6.23, 28.74], [2.01, 6.46, 28.74], [2.31, 4.14, 28.76], [-0.96, 8.56, 28.77], [-1.93, 10.72, 28.34], [-3.29, 8.46, 28.35], [4.79, 6.64, 28.04], [-3.45, 6.05, 28.03], [-5.89, 6.34, 27.89], [0.95, 2.32, 27.73], [0.4, 10.37, 27.73], [-3.73, 3.73, 27.56], [-1.49, 2.47, 27.56], [2.89, 7.93, 27.1], [-1.54, 4.76, 27.1], [0.84, 5.04, 27.05], [0.5, 7.66, 27.06], [3.16, 5.53, 26.68], [-1.81, 7.17, 26.68], [2.67, 3.24, 26.29], [-1.32, 9.46, 26.29], [-4.23, 7.4, 26.22], [-0.99, 11.79, 26.22], [0.02, 0.98, 25.83], [-5.24, 5.23, 25.83], [1.51, 9.3, 25.59], [-0.16, 3.39, 25.59], [-2.61, 3.1, 25.44], [4.25, 7.16, 25.28], [-2.91, 5.54, 25.28], [-0.46, 5.71, 25.05], [1.81, 6.99, 25.05], [-0.42, 7.99, 24.71], [1.72, 4.69, 24.66], [4.08, 4.48, 24.52], [-2.76, 8.36, 24.59], [-0.13, 10.36, 24.21], [1.47, 2.41, 24.09], [5.93, 6.19, 23.81], [-4.58, 6.54, 23.89], [2.3, 10.67, 23.8], [-0.86, 2.03, 23.76], [-1.87, 4.21, 23.3], [3.45, 8.55, 23.26], [-1.74, 6.66, 23.16], [3.04, 6.22, 22.99], [0.62, 5.94, 22.91], [1.06, 8.45, 22.99], [0.22, 3.49, 22.16], [2.7, 3.92, 22.48], [-1.4, 9.03, 22.58], [-3.54, 8.06, 22.31], [-1.68, 11.3, 22.17], [0.64, 11.43, 22.1], [0.76, 0.97, 22.04], [-3.57, 5.77, 21.76], [4.92, 7.19, 21.68], [2.43, 9.91, 21.55], [-1.95, 2.98, 20.82], [2.4, 7.61, 21.04], [-1.08, 5.29, 21.31], [0.09, 7.32, 19.13], [1.14, 5.6, 20.58], [0.2, 9.17, 20.73], [1.92, 2.67, 20.57], [-2.18, 9.82, 20.22], [-1.92, 7.43, 20.62], [3.45, 5.52, 20.37], [-0.66, 12.05, 19.99], [-4.42, 7.14, 19.24], [-0.1, 1.53, 19.97], [1.6, 11.35, 19.93], [-2.61, 5.22, 19.61], [4.29, 7.5, 19.15], [-0.09, 3.84, 19.59], [2.29, 9.14, 19.16]], "relaxed_positions_A": [[2.19, 9.45, 7.21], [0.0, 7.95, 7.69], [2.19, 6.51, 7.85], [-4.37, 5.31, 8.65], [0.0, 10.18, 9.04], [-0.0, 7.39, 10.21], [0.0, 12.28, 10.57], [-4.38, 4.42, 11.13], [0.0, 9.56, 11.75], [2.19, 7.93, 12.09], [0.01, 11.7, 13.27], [2.19, 10.05, 13.58], [-0.01, 8.69, 14.19], [2.19, 7.34, 14.79], [-4.36, 5.7, 15.21], [2.12, 9.46, 16.27], [0.05, 7.81, 16.62], [-2.18, 6.71, 17.48], [-4.32, 5.1, 17.81], [-0.2, 9.97, 18.18], [-2.19, 9.45, 7.21], [-4.37, 7.95, 7.69], [-2.19, 6.51, 7.85], [4.38, 5.31, 8.65], [2.19, 3.69, 9.04], [-4.38, 7.39, 10.21], [2.19, 5.79, 10.57], [4.38, 4.42, 11.13], [2.19, 3.08, 11.75], [-2.19, 7.93, 12.09], [2.19, 5.21, 13.25], [-2.2, 10.06, 13.59], [-4.37, 8.62, 14.16], [-2.19, 7.34, 14.82], [4.36, 5.71, 15.2], [-2.26, 9.51, 16.24], [-4.37, 7.82, 16.67], [0.01, 0.09, 17.46], [4.38, 5.17, 17.89], [2.27, 3.62, 18.28], [0.0, 2.96, 7.21], [4.38, 7.95, 7.69], [0.0, 0.02, 7.85], [0.0, 5.31, 8.65], [-2.19, 3.69, 9.04], [4.38, 7.39, 10.21], [-2.19, 5.79, 10.57], [0.0, 4.42, 11.13], [-2.19, 3.08, 11.75], [0.0, 1.44, 12.09], [-2.19, 5.21, 13.25], [0.01, 3.56, 13.59], [-2.18, 2.21, 14.23], [-0.0, 0.85, 14.83], [-0.0, 5.73, 15.15], [0.19, 3.02, 16.24], [4.34, 7.76, 16.65], [2.2, 6.6, 17.59], [-0.01, 5.28, 17.75], [-2.04, 3.48, 17.89], [2.61, 9.62, 31.22], [-1.26, 3.07, 31.22], [2.34, 7.3, 31.25], [-0.99, 5.39, 31.24], [0.05, 7.47, 30.89], [1.3, 5.23, 30.88], [1.49, 2.77, 30.57], [-0.13, 9.92, 30.58], [-2.6, 9.59, 30.49], [-2.38, 7.11, 30.34], [3.73, 5.59, 30.34], [-0.44, 12.19, 30.03], [-4.78, 6.99, 30.03], [-0.36, 1.52, 29.66], [1.7, 11.17, 29.65], [-2.53, 4.51, 29.71], [3.87, 8.19, 29.7], [-0.15, 3.96, 29.2], [1.49, 8.73, 29.2], [-0.66, 6.24, 28.8], [2.01, 6.46, 28.8], [2.31, 4.14, 28.83], [-0.96, 8.56, 28.83], [-1.93, 10.72, 28.41], [-3.29, 8.46, 28.41], [4.79, 6.65, 28.1], [-3.45, 6.05, 28.1], [-5.89, 6.35, 27.95], [0.95, 2.32, 27.79], [0.4, 10.37, 27.79], [-3.73, 3.73, 27.63], [-1.49, 2.48, 27.62], [2.89, 7.94, 27.17], [-1.55, 4.76, 27.17], [0.84, 5.04, 27.12], [0.5, 7.66, 27.12], [3.16, 5.53, 26.74], [-1.81, 7.17, 26.74], [2.66, 3.24, 26.36], [-1.32, 9.46, 26.36], [-4.23, 7.4, 26.28], [-0.99, 11.79, 26.28], [0.02, 0.98, 25.89], [-5.24, 5.24, 25.89], [1.51, 9.31, 25.65], [-0.16, 3.4, 25.65], [-2.61, 3.11, 25.51], [4.25, 7.16, 25.35], [-2.91, 5.54, 25.35], [-0.46, 5.71, 25.11], [1.81, 6.99, 25.11], [-0.4, 7.99, 24.75], [1.72, 4.71, 24.69], [4.08, 4.44, 24.59], [-2.75, 8.34, 24.65], [-0.13, 10.37, 24.23], [1.49, 2.41, 24.17], [5.91, 6.2, 23.85], [-4.58, 6.53, 23.93], [2.3, 10.67, 23.85], [-0.87, 2.04, 23.81], [-1.9, 4.19, 23.35], [3.44, 8.54, 23.3], [-1.77, 6.64, 23.23], [3.09, 6.2, 23.1], [0.64, 6.03, 22.96], [1.06, 8.5, 22.99], [0.26, 3.58, 22.29], [2.72, 3.92, 22.54], [-1.4, 9.0, 22.63], [-3.53, 8.08, 22.33], [-1.67, 11.25, 22.19], [0.65, 11.5, 22.14], [0.74, 1.05, 22.13], [-3.58, 5.81, 21.76], [4.92, 7.15, 21.71], [2.42, 9.94, 21.57], [-1.93, 2.94, 20.87], [2.51, 7.64, 21.1], [-1.09, 5.29, 21.39], [0.01, 7.45, 19.07], [1.04, 5.82, 20.58], [0.15, 9.3, 20.74], [1.89, 2.71, 20.63], [-2.25, 9.77, 20.24], [-1.87, 7.42, 20.66], [3.38, 5.49, 20.39], [-0.73, 11.98, 20.01], [-4.34, 7.21, 19.23], [-0.08, 1.53, 20.0], [1.58, 11.41, 19.94], [-2.59, 5.21, 19.64], [4.31, 7.49, 19.18], [-0.08, 3.89, 19.69], [2.29, 9.17, 19.19]], "largest_force_eV_per_A": 0.025}, "notes_on_the_results": {"warnings": ["The joined cell has rearranged, moving an atom of Cu in Cu₁₅Si₄ by 1.8 Å, and another search could end elsewhere.", "The crystals have begun to react or mix, and the values include that. These atoms have lost at least half of their shortest bonds to their own crystal, and are bonded to the other: 1 Cu of Cu₁₅Si₄ (from Cu to Ni)."]}, "run_times": ["structure search with the learned potential PET-MAD and D3 (155 atoms): 339 s on 16 vCPUs (AMD EPYC).", "r²SCAN+rVV10 relaxation of a slab in our DFT code, 7 runs (60 to 155 atoms): 57 to 1,440 s each on 16 vCPUs (Intel Xeon).", "r²SCAN+rVV10 single point of a slab in our DFT code, 7 runs (60 to 155 atoms): 58 to 814 s each on 16 vCPUs (Intel Xeon)."]}